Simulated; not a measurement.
{"formula": "CuPN2", "space_group": "I-42d", "property": "point defect", "of": {"defect": "O on N's site"}, "method": {"name": "DD-RSH-CAM supercell at one k-point, with the atoms held where r²SCAN left them after a search in PBEsol, and corrected for its size", "program": "VASP 6.6.1, with our DFT code for the band gap and the permittivities, and pydefect 0.10.1 for the correction", "known_error": "Seventeen donors' levels were 0.19 eV from measured ones on average, but the six deeper than 0.1 eV were 0.4 off and the worst 1.7."}, "notes": ["Charges from +1 to −1 were calculated, in a supercell of 96 atoms whose images lie 9.9 Å apart. There, at one mean-value k-point, away from Γ, VASP relaxed nine defect structures with PBEsol, and then, with r²SCAN, the best at each charge that the defect held. A relaxation stops, often at its first step in the second functional, once it is predicted to gain under 4 meV more in the first or 8 meV in the second, and that gain is counted. One that runs out of steps may have up to 50 meV left. The size correction (after Kumagai and Oba) uses a static permittivity of 10.3 to 10.4 by axis.", "Only the nearest neighbours are listed, so longer bonds may be left out.", "The remaining notes are on the crystal's structure and ground state.", "The gap in r²SCAN is typically 20 to 30% too narrow, by our tests."], "caution": "Some of these results are doubtful; see the notes after them.", "structure": {"cell": {"a": 4.461, "c": 7.692}, "sites": [["Cu", "4a", 0, 0, 0], ["P", "4b", 0, 0, 0.5], ["N", "8d", 0.3341, 0.25, 0.125]], "relaxed_in": "r²SCAN", "starting_structure": "a calculated one from the Materials Project"}, "values": {"host_band_gap_eV": 4.13, "stable_charges": [1, -1], "transition_levels": [{"charges": "+1/-1", "above_valence_band_eV": 2.81, "below_conduction_band_eV": 1.32}]}, "ground_state": {"method": "r²SCAN", "program": "our DFT code", "energy_above_hull_meV_per_atom": 16, "magnetic_order": "none"}, "notes_on_the_results": {"notes": ["VASP then ran DD-RSH-CAM on four of the defect's structures and on the perfect cell, with the atoms held. Those are the states that were stable in r²SCAN or might become so, and the hybrid hasn't tested any other charge. The valence-band top is the perfect cell's highest level, moved by r²SCAN's step from its k-point to the true top, and the gap of 4.1 eV is DD-RSH-CAM's by our DFT code. DD-RSH-CAM's share of exact exchange falls from 100% at short range to 16% at long range, which is the inverse of the crystal's electronic permittivity, and is half way between at 0.3 Å. In our tests DD-RSH-CAM gives Cu₂O its measured gap, but makes those of CuCl, CuBr and CuI 0.5 to 0.8 eV too wide.", "As the Fermi level rises through the gap, the defect's charge goes from +1 to −1. (+1/−1) lies 2.81 eV above the valence-band top and 1.32 eV below the conduction-band bottom. It takes more than one electron at once (negative U), and there the charge 0 lies 0.46 eV higher.", "Counting from the valence-band top, the study from r²SCAN's energies, in HSE06's gap of 3.3 eV, has (+1/−1) at 2.12 eV. That puts (+1/−1) 1.17 eV below HSE06's conduction-band bottom.", "At a charge of +1, it has 2 P at 1.66 Å, where N had 2 P at 1.65 Å and 2 Cu at 2.09 Å (of which 2 Cu are now 2.48 Å away). At a charge of −1, it has 1 P at 1.50 Å and 2 Cu at 2.09 to 2.13 Å, where N had 2 P at 1.65 Å and 2 Cu at 2.09 Å (of which 1 P is now 2.91 Å away), and lies 0.3 Å off the site, and one P atom has moved 1.0 Å away from the defect's site.", "At a charge of −1, DD-RSH-CAM leaves a force of 1.0 eV/Å, net of any in the perfect cell, on an atom, so that state might gain up to some tenths of an eV by relaxing."]}, "run_times": {"this_property": ["Our DFT code, r²SCAN DFPT permittivity and Born charges with their ground state (8 atoms, 200 k-points, further k-points of its own for the field's response): 12 s on 4 vCPUs (AMD EPYC).", "Our DFT code, RPA@r²SCAN dielectric matrix at one q-point with its ground state (8 atoms, 9 k-points, 687 empty bands, 150 eV screening cutoff): 8 s on 4 vCPUs (AMD EPYC).", "Our DFT code, DD-RSH-CAM single point (8 atoms, 5×5×5 k-mesh): 18 s on 16 vCPUs (AMD EPYC).", "Our DFT code, DD-RSH-CAM's screened stand-in single point with band energies (8 atoms, 5×5×5 k-mesh, bands at 2 k-points): 20 s on 16 vCPUs (AMD EPYC).", "Our DFT code, r²SCAN single point (8 atoms, 5×5×5 k-mesh): 5 s on 4 vCPUs (AMD EPYC).", "Our DFT code, HSE06 single point with band energies (8 atoms, 5×5×5 k-mesh, bands at 2 k-points): 12 s on 16 vCPUs (AMD EPYC).", "Our DFT code, r²SCAN single point with band energies (8 atoms, 245 k-points, bands at 4 k-points): 7 s on 4 vCPUs (AMD EPYC).", "Our DFT code, r²SCAN DFPT Γ-point phonons, permittivity and Born charges with their ground state (8 atoms, 200 k-points, further k-points of its own for the field's response): 14 s on 16 vCPUs (AMD EPYC).", "pydefect, finite-size charge corrections, 13 runs: 2 to 4 s each on 4 vCPUs (AMD EPYC), summing to 37 s.", "Its runs, timed or not, include those on the perfect crystal, and the semilocal search for the defect's structures."]}}